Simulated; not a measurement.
{"formula": "CsNa2As", "space_group": "Pmmn", "property": "band gap", "method": {"name": "HSE06, without phonons or spin–orbit coupling, but for the values that name the coupling", "program": "dft", "known_error": "In our tests on 27 semiconductors to which it gave under 1 eV, HSE06 missed the measured gap by 0.2 eV on average."}, "notes": ["Coordinates of k are in the reciprocal axes of the conventional cell."], "structure": {"origin_choice": 2, "cell": {"a": 5.065, "b": 7.085, "c": 7.379}, "sites": [["Cs", "2a", 0.25, 0.25, 0.0773], ["Na", "4e", 0.25, 0.0365, 0.6053], ["As", "2b", 0.25, 0.75, 0.3114]], "relaxed_in": "r²SCAN+rVV10", "starting_structure": "a calculated one, made by putting other elements into a structure from the Materials Project or the Crystallography Open Database and relaxing it with the learned potential PET-OMat"}, "values": {"band_gap_eV": 0.77, "gap_type": "indirect", "valence_top_at": "zone-boundary point k = (0, 0, 0.5)", "conduction_bottom_at": "Γ", "least_direct_gap_eV": 0.84, "least_direct_gap_at": "Γ", "band_gap_with_spin_orbit_eV": 0.75}, "ground_state": {"method": "r²SCAN+rVV10", "program": "dft", "energy_above_hull_meV_per_atom": 4, "band_gap_eV": 0.58, "magnetic_order": "none"}, "notes_on_the_results": {"notes": ["The gap with spin–orbit coupling is HSE06's, less the 0.02 eV that the coupling takes from the gap in r²SCAN on this structure."]}, "run_times": {"this_property": ["HSE06 single point with band energies (8 atoms, 54 k-points, bands at 9 k-points): 22 s on 16 vCPUs (Intel Xeon).", "r²SCAN single point, 2 runs (8 atoms): 11 s (54 k-points) and 13 s (144 k-points) on 4 vCPUs (Intel Xeon).", "r²SCAN single point with band energies (8 atoms, 90 k-points, bands at 110 k-points): 12 s on 16 vCPUs (Intel Xeon).", "r²SCAN single point with band energies (8 atoms, 90 k-points, bands at 8 k-points): 14 s on 4 vCPUs (Intel Xeon).", "r²SCAN+SOC single point with band energies (8 atoms, 54 k-points, with a search for the band edges over many further k-points): 9 s on 16 vCPUs (Intel Xeon).", "Together these used 14 vCPU-minutes.", "Of these, the runs added for a study of the band edges with spin–orbit coupling (methods run: r²SCAN, r²SCAN+SOC) used 8.1 vCPU-minutes.", "A calculation may also rest on runs that weren't added for it."]}}